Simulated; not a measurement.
{"formula": "CmPtAs", "space_group": "P-6m2", "property": "magnetic ground state among collinear orders", "method": {"name": "r²SCAN", "program": "dft", "known_error": "On compounds of Ce, Yb and the actinides in our tests, it told rightly whether a magnet has a net moment or is an antiferromagnet in 29 of 41, and gave moments to 30 of 43 that have no magnetic order."}, "notes": ["The moments are spins alone, and a site's is that within a sphere whose radius is about 0.4 of its atom's shortest bond.", "The values with spin–orbit coupling rest on a further run, with no atom moved and the spins started along c. All the others leave it out.", "The polarisation is averaged over about 0.1 eV.", "Nearly all the compounds of Cm from which the hull is built are copies of like elements' compounds, so a missing competing phase is likelier than usual.", "r²SCAN can choose the wrong magnetic order in a metal."], "caution": "Some of these results are doubtful; see the notes after them.", "structure": {"cell": {"a": 4.297, "c": 3.969}, "sites": [["Cm", "1a", 0, 0, 0], ["Pt", "1d", "1/3", "2/3", 0.5], ["As", "1f", "2/3", "1/3", 0.5]], "relaxed_in": "r²SCAN", "starting_structure": "a calculated one, made by putting other elements into a structure from the Materials Project or the Crystallography Open Database, with its cell estimated from like compounds, by learned potentials and a fit to DFT's volumes"}, "values": {"magnetic_order": "ferromagnetic", "kind_of_order_is_decided_in_this_method": true, "net_moment_μB_per_formula_unit": 7.13, "magnetisation_T": 1.31, "site_moments_μB": {"Cm": 6.9, "As": -0.04}, "spin_polarisation_at_fermi_level_percent": 28, "with_spin_orbit": {"sizes_of_spin_moments_μB": {"Cm": 6.73}, "net_spin_moment_μB_per_formula_unit": 6.96}, "without_it_on_the_same_k_points": {"sizes_of_spin_moments_μB": {"Cm": 6.9}, "net_spin_moment_μB_per_formula_unit": 7.13}, "list_of_orders": [{"order": "parallel spins", "energy_meV_per_magnetic_atom": 0}, {"order": "spins opposed in none of the Cm–Cm pairs at 3.96 Å, 1/3 at 4.30 Å and 2/3 at 7.45 Å", "energy_meV_per_magnetic_atom": 16.3}, {"order": "spins opposed in all of the Cm–Cm pairs at 3.96 Å, 2/3 at 4.30 Å and 2/3 at 7.45 Å", "energy_meV_per_magnetic_atom": 17.0}, {"order": "spins opposed in none of the Cm–Cm pairs at 3.96 Å, 2/3 at 4.30 Å and 2/3 at 7.45 Å", "energy_meV_per_magnetic_atom": 22}]}, "ground_state": {"method": "r²SCAN", "program": "dft", "energy_above_hull_meV_per_atom": 10}, "notes_on_the_results": {"notes": ["By their coarse meshes of k-points, the list's energies can be several meV off.", "The crystal lies 10 meV per atom above another structure of this formula, one built by analogy with a form of SmPtAs, in space group P6_3/mmc.", "This is the lowest state found from six collinear starts. The list's distances and energies, per Cm, are from rougher runs with fewer k-points, on the structure relaxed from parallel spins. With the two compared states relaxed and with the full k-points, the best other state of short period (spins opposed in all of the pairs at 3.96 Å, 2/3 at 4.30 Å and 2/3 at 7.45 Å) lies 18.5 meV per Cm higher. An order that turns over less often, as with two layers up and two down, or unevenly, as with one spin in four, lies closer to parallel spins, at +14.6 meV per Cm with the full k-points, but isn't counted as the best other state. The list leaves out further states, from +23 up."]}}